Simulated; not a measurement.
{"formula": "Mg7Zn", "space_group": "I4/mmm", "property": "electric field gradients and quadrupole couplings", "method": {"name": "r²SCAN", "program": "dft", "known_error": "In our tests on 74 crystals, 83 quadrupole couplings of various elements lay typically 10% from the measured ones, and within 25% four times in five, though small ones can be far off."}, "notes": ["The gradients are for atoms at rest. Vzz is the tensor's principal value of largest size. A coupling is the size of eQVzz/h, for the isotope's tabulated quadrupole moment Q (Stone, IAEA, INDC(NDS)-0833, 2021). A site's number counts its element's sites in the structure's order."], "caution": "Some of these results are doubtful; see the notes after them.", "structure": {"cell": {"a": 4.448, "c": 17.198}, "sites": [["Mg", "2a", 0, 0, 0], ["Mg", "4e", 0, 0, 0.2486], ["Mg", "8g", 0, 0.5, 0.1182], ["Zn", "2b", 0, 0, 0.5]], "relaxed_in": "r²SCAN", "starting_structure": "a calculated one from the Alexandria database"}, "values": {"sites": {"Mg1": {"Vzz_1e21_V_per_m2": -0.08, "asymmetry": 0.0, "isotope": "25Mg", "quadrupole_coupling_size_MHz": 0.401, "highest_NQR_line_MHz": 0.12}, "Mg2": {"Vzz_1e21_V_per_m2": 0.01}, "Mg3": {"Vzz_1e21_V_per_m2": -0.15, "asymmetry": 0.95, "isotope": "25Mg", "quadrupole_coupling_size_MHz": 0.708, "highest_NQR_line_MHz": 0.189}, "Zn": {"Vzz_1e21_V_per_m2": 0.9, "asymmetry": 0.0, "Vzz_axis": "along c", "isotope": "67Zn", "quadrupole_coupling_size_MHz": 2.67, "highest_NQR_line_MHz": 0.8}}}, "ground_state": {"method": "r²SCAN", "program": "dft", "energy_above_hull_meV_per_atom": 43, "magnetic_order": "none"}, "notes_on_the_results": {"notes": ["At Zn, a coarser mesh of k-points changes the gradient by 16%.", "At Mg1, Mg2 and Mg3, a coarser mesh of k-points may change the gradient by up to a quarter, or by 0.04 × 10²¹ V/m² where it is small.", "At Mg2 the asymmetry comes out as 0.00, and 25Mg's coupling and highest NQR line as 0.068 and 0.02 MHz. Only Vzz is given as a value, and it shows only that the gradient is near zero, since in a metal so small a one may be mostly the k-mesh's noise.", "Where the asymmetry is near 1, Vzz's sign and axis say little."]}, "run_times": {"this_property": ["r²SCAN single point with electric field gradients (8 atoms, 2,352 k-points): 10 s on 16 vCPUs (AMD EPYC).", "r²SCAN single point with electric field gradients (8 atoms, 1,125 k-points): 16 s on 4 vCPUs (AMD EPYC).", "Together these used 3.7 vCPU-minutes."]}}